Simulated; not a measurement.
{"formula": "FeIn2PuO8", "space_group": "Cmmm", "property": "relaxed structure and formation energy", "method": {"name": "r²SCAN+U (U = 2.5 eV on Fe)", "program": "dft", "known_error": "On oxides and halides with a U in our tests, it missed measured formation enthalpies by 0.03 eV per atom and volumes by 1% on average."}, "notes": ["A learned potential took the relaxation's first steps, and DFT finished it. No distortion of lower symmetry was looked for, except any that an order of spins or orbitals brings, so the crystal may be unstable against one.", "The values with spin–orbit coupling rest on a further run, with no atom moved and the spins started along c. All the others leave it out. With Pa to Cm we haven't tested the coupling's effect on the formation energy against measurement, and it can differ much between functionals and between programs.", "The hull is built from a list of measured and predicted phases of these elements, in the same method. Most of those were relaxed by a learned potential and then loosely by DFT, which in a few left the potential's cell as it was.", "The energies of the metals with a U, and of O₂, F₂ and Cl₂, each have a shift that is fitted to measured formation enthalpies.", "The density takes Pu's mass number as 244.", "A label such as O1 counts that element's sites, in the structure's order.", "Our list of phases has no other structure of this formula, so none was compared.", "A partly filled 5f shell has several states in r²SCAN, and a calculation can end in one that is up to 0.1 eV per atom above the lowest, with another gap and another ranking of the magnetic orders.", "The moments on plutonium are the spins alone, without the orbital moment, which opposes the spin and is usually as large or larger. The real moments on plutonium, and their order, may be quite different, or they may vanish.", "Plutonium has no stable isotope, so this crystal is radioactive.", "Its gap is called direct or indirect in the zone of the magnetic cell, which is twice as large as the crystal's primitive cell and folds its bands. r²SCAN puts the filled 5f levels of plutonium too high and the empty ones too low, so the real gap may be much wider than r²SCAN's, as it was by 1.5 to 2 eV in our tests of three dioxides.", "r²SCAN+U can choose the wrong magnetic order, or give one to a crystal that really has none."], "structure": {"cell": {"a": 6.705, "b": 7.013, "c": 6.453}, "sites": [["Fe", "2a", 0, 0, 0], ["In", "4l", 0, 0.5, 0.2381], ["Pu", "2d", 0, 0, 0.5], ["O", "4g", 0.2866, 0, 0], ["O", "4h", 0.3011, 0, 0.5], ["O", "8n", 0, 0.1826, 0.2618]], "relaxed_in": "r²SCAN+U (U = 2.5 eV on Fe)", "before_relaxation": {"source": "a calculated one from the Alexandria database", "space_group": "Cmmm", "cell": {"a": 6.801, "b": 7.139, "c": 6.494}, "sites": [["Fe", "2a", 0, 0, 0], ["In", "4l", 0, 0.5, 0.2385], ["Pu", "2d", 0, 0, 0.5], ["O", "4g", 0.2868, 0, 0], ["O", "4h", 0.3006, 0, 0.5], ["O", "8n", 0, 0.1813, 0.2622]]}}, "values": {"formation_energy_eV_per_atom": -2.004, "energy_above_hull_meV_per_atom": 79, "band_gap_eV": 1.06, "gap_is_direct": false, "least_direct_gap_eV": 1.09, "density_g_per_cm3": 7.2, "volume_Å3_per_atom": 12.64, "magnetic_order": "antiferromagnetic", "kind_of_order_is_decided_in_this_method": true, "net_moment_μB_per_formula_unit": 0.0, "formation_energy_with_spin_orbit_eV_per_atom": -2.056, "band_gap_with_spin_orbit_eV": 0.98, "dimensions_of_bonding": 3, "is_polar": false, "nearest_neighbours_Å": {"Fe–O": 1.92, "Pu–O": 2.0, "In–O": 2.1}, "neighbours": {"Fe": "6 O (2 at 1.92 and 4 at 2.12 Å) [FeO₆ octahedron, uneven bonds, angles 74 to 106°]", "In": "6 O (2 at 2.10, 2 at 2.15 and 2 at 2.23 Å) [InO₆ octahedron, angles 77 to 99°]", "Pu": "6 O (4 at 2.00 and 2 at 2.02 Å) [PuO₆ octahedron, angles 80 to 100°]", "O1": "1 Fe at 1.92 Å and 2 In at 2.10 Å", "O2": "1 Pu at 2.02 Å and 2 In at 2.15 Å", "O3": "1 Pu at 2.00 Å, 1 Fe at 2.12 Å and 1 In at 2.23 Å"}, "shortest_distances_of_other_pairs_Å": {"In–In": 3.07, "Fe–Pu": 3.23, "Fe–In": 3.69, "In–Pu": 3.75}, "lowest_mixture_of_other_formulas": [{"formula": "In2O3", "space_group": "Ia-3", "share_of_atoms": 0.417, "formation_energy_eV_per_atom": -1.94, "structure_is_from": "the Materials Project"}, {"formula": "PuO2", "space_group": "Fm-3m", "share_of_atoms": 0.25, "formation_energy_eV_per_atom": -3.679, "structure_is_from": "the Materials Project"}, {"formula": "Fe2O3", "space_group": "R-3c", "share_of_atoms": 0.208, "formation_energy_eV_per_atom": -1.703, "structure_is_from": "the Materials Project"}, {"formula": "O2", "share_of_atoms": 0.125}], "energy_above_that_mixture_meV_per_atom": 79}, "notes_on_the_results": {"notes": ["Through its 6 O, Fe shares edges with 2 Pu, and corners with 8 In. Through its 6 O, In shares edges with 2 In, and corners with 4 Fe and 4 Pu. Through its 6 O, Pu shares edges with 2 Fe, and corners with 8 In.", "The formation energy is relative to Fe's fitted energy, tetragonal In, distorted δ-Pu (not its usual form, antiferromagnetic in r²SCAN, unlike the real metal) and O₂'s fitted energy.", "Occupations of the d shells' natural orbitals, out of 1 for each spin, with U = 2.5 eV on Fe: Fe, majority 1.00 × 2, 0.99 × 2, 0.97 and minority 0.26, 0.23, 0.15, 0.10, 0.05."]}, "run_times": {"relaxation_and_ground_state": ["The learned potential PET-OMat, first guess at the structure, which DFT may not use (12 atoms): 9 s on 4 vCPUs (AMD EPYC).", "r²SCAN+U single point, 12 runs: from 12 s (12 atoms, 96 k-points, light settings) to 58 s (24 atoms, 48 k-points, spin-polarised, light settings) on 4 vCPUs (AMD EPYC), summing to 6.5 min.", "r²SCAN+U single point, 5 runs (spin-polarised): from 18 s (12 atoms, 72 k-points) to 29 s (24 atoms, 128 k-points) on 16 vCPUs (AMD EPYC), summing to 1.8 min.", "r²SCAN+U relaxation, 2 runs (12 atoms, spin-polarised): 54 s (128 k-points, 7 steps) and 2.4 min (256 k-points, 8 steps) on 16 vCPUs (AMD EPYC).", "r²SCAN+U search for the lowest filling of the orbitals (12 atoms, 3×3×3 k-mesh, spin-polarised, light settings): 29 s on 4 vCPUs (AMD EPYC).", "r²SCAN+U single point with band energies, 3 runs (24 atoms, spin-polarised): from 16 s (24 k-points, bands at 14 k-points) to 48 s (128 k-points, bands at 93 k-points) on 16 vCPUs (AMD EPYC), summing to 95 s.", "r²SCAN+U+SOC single point with band energies (24 atoms, 24 k-points, bands at 14 k-points): 1.9 min on 16 vCPUs (AMD EPYC).", "Together these used 2.8 vCPU-hours."]}}